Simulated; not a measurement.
{"formula": "BaAg2U2S7", "space_group": "I4/mmm", "property": "band gap", "method": {"name": "HSE06, without phonons or spin–orbit coupling", "program": "dft", "known_error": "We have no test on such magnets, and in our tests on four magnetic dioxides of actinides HSE06 missed the measured gap by 0.3 eV on average."}, "notes": ["Whether the gap is direct is judged in the zone of the magnetic cell, which is twice as large as the crystal's primitive cell and folds its bands.", "HSE06 with spin–orbit coupling isn't set up here for magnets.", "Spin–orbit coupling, which is left out, splits a partly filled f shell, and may change this gap markedly.", "The remaining notes are on the crystal's structure and ground state.", "A partly filled 5f shell has several states in r²SCAN, and a calculation can end in one that is up to 0.1 eV per atom above the lowest, with another gap and another ranking of the magnetic orders. An order of the 5f electrons can distort a crystal far more here than it really does: in our tests it strained a cubic one by 3.5%.", "The ground state's moments on uranium are the spins alone, without the orbital moments that spin–orbit coupling brings. The real moments on uranium, and their order, may be quite different, or they may vanish.", "r²SCAN puts the filled 5f levels of uranium too high and the empty ones too low, which can close a gap.", "r²SCAN+rVV10 can give a metal moments that are too large, or that the real one lacks, and can choose the wrong order."], "caution": "The crystal's structure or ground state is in some doubt; see the notes after the results.", "values": {"band_gap_eV": 0.39, "gap_type": "indirect", "least_direct_gap_eV": 0.57, "band_gap_with_spin_orbit_eV": null}, "structure": {"cell": {"a": 5.267, "c": 20.339}, "sites": [["Ag", "4d", 0, 0.5, 0.25], ["Ba", "2a", 0, 0, 0], ["U", "4e", 0, 0, 0.3725], ["S", "2b", 0, 0, 0.5], ["S", "4e", 0, 0, 0.2482], ["S", "8g", 0, 0.5, 0.1117]], "relaxed_in": "r²SCAN+rVV10", "starting_structure": "a calculated one from the Alexandria database"}, "ground_state": {"method": "r²SCAN+rVV10", "program": "dft", "energy_above_hull_meV_per_atom": 25, "band_gap_eV": 0.0, "band_gap_with_spin_orbit_eV": 0.0, "magnetic_order": "antiferromagnetic"}, "notes_on_the_results": {"notes": ["The remaining notes are on the crystal's structure and ground state.", "The crystal's relaxation moved far from the starting structure.", "The crystal's relaxation began in space group Immm with 12 atoms in the primitive cell, and ended within 0.03 Å of the higher symmetry of space group I4/mmm.", "The ground state's bands, in r²SCAN+rVV10, touch or overlap only slightly, and that functional can close a real gap.", "Spin–orbit coupling takes the ground state's density of states at the Fermi level from 0.14 to 0.20 per eV per atom."]}, "run_times": {"this_property": ["HSE06 single point with band energies, 3 runs (24 atoms, 30 k-points, spin-polarised): from 18 min to 29 min (both of those: bands at 7 k-points) on 32 vCPUs (Intel Xeon), summing to 65 min.", "PBEsol+U single point, 2 runs (24 atoms, 9 k-points, spin-polarised): 34 to 61 s each on 4 vCPUs (Intel Xeon).", "PBEsol+U search for the lowest filling of the orbitals (24 atoms, 9 k-points, spin-polarised, light settings): 10 min on 4 vCPUs (Intel Xeon).", "Together these used 35 vCPU-hours."]}}